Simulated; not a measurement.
{"formula": "La2PS", "space_group": "R-3m", "property": "plasma frequency and Fermi velocity", "method": {"name": "r²SCAN+rVV10", "program": "The DFT code and BoltzTraP2 26.3.1", "known_error": "In our tests on 28 metals, its plasma frequencies missed the measured ones by 13% in the median and were mostly too high, most of all in the magnets Fe and FeSn, at 1.7 and 2.6 times the measured."}, "notes": ["BoltzTraP2 interpolated the bands from 512 irreducible k-points. The sums over the Fermi surface are at 300 K, without spin–orbit coupling. The plasma frequency is Drude's, unscreened. All electrons are taken to have one mean free path λ, which isn't calculated. Correlations that make electrons heavier are left out."], "values": {"plasma_frequency_eV": 4.37, "rms_fermi_velocity_1e5_m_per_s": 7.35, "resistivity_times_mean_free_path_1e-16_ohm_m2": 19.5, "lowest_plasma_frequency_eV": 4.29, "highest_plasma_frequency_eV": 4.52, "resistivity_times_mean_free_path_along_best_axis_1e-16_ohm_m2": 18.1, "resistivity_times_mean_free_path_along_worst_axis_1e-16_ohm_m2": 20.3}, "structure": {"cell": {"a": 4.217, "c": 20.619}, "sites": [["La", "6c", 0, 0, 0.2517], ["P", "3a", 0, 0, 0], ["S", "3b", 0, 0, 0.5]], "relaxed_in": "r²SCAN+rVV10", "starting_structure": "a calculated one from the Alexandria database"}, "ground_state": {"method": "r²SCAN+rVV10", "program": "dft", "energy_above_hull_meV_per_atom": 0, "magnetic_order": "none"}, "notes_on_the_results": {"notes": ["The plasma frequency is 4.29 eV in the ab plane and 4.52 along c, with a root mean square of 4.37. On their own k-mesh, these sums have 0.36 states per eV and atom at the Fermi level.", "The resistivity times λ is 20.3 × 10⁻¹⁶ Ω m² in the ab plane and 18.1 along c, with a harmonic mean of 19.5."]}, "run_times": {"this_property": ["r²SCAN+rVV10 single point with band energies, 2 runs (4 atoms, 500 k-points): 11 s (bands at 98 k-points) and 12 s (bands at 213 k-points) on 4 vCPUs (AMD EPYC).", "r²SCAN+rVV10 single point with band energies, 3 runs (4 atoms, 500 k-points): from 6 s (bands at 512 k-points) to 8 s (bands at 320 k-points) on 16 vCPUs (AMD EPYC), summing to 20 s.", "BoltzTraP2, band interpolation and Boltzmann transport, 3 runs (4 atoms, 2 bands): from 5 s (98 irreducible k-points) to 7 s (512 irreducible k-points) on 4 vCPUs (Intel Xeon), summing to 17 s.", "Together these used 8.0 vCPU-minutes."]}}